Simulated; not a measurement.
{"material": "amorphous Si₀.₆Hf₀.₄O₂ on Ga₂AsP", "family": "amorphous insulators on silicon, germanium and other cubic channels", "design": {"channel": "Ga2AsP", "host": "Si", "guest": "Hf", "share": 0.4, "nitrogen": 0}, "what": "one cell of amorphous Si₀.₆Hf₀.₄O₂", "formula": "Hf14O70Si21", "method": "Quenched from the melt with the learned potential PET-MAD, which also gave the vibrations, and relaxed with its cell in r²SCAN (our DFT code). The gap with vibrations is from one snapshot, so its difference from the gap at rest is noisy. A gap is at Γ. It passes over one filled level for every 20 anions, and up to as many empty ones that are spread over fewer than ten atoms. The optical permittivity is from r²SCAN in VASP.", "check_against_measurements": {"summary": "This method failed its check, against internal photoemission from one group on 12 channels and photoemission from seven groups on silicon. Between channels, a change in the insulator's conduction edge over the channel's valence edge was 0.68 eV off (root mean square), where 0.5 was allowed and predicting no change gives 0.70. A change of insulator was 0.69 eV off for electrons, against 0.64, and 0.87 for holes, against 0.92. Without silica, both were about twice as far off as predicting no change. Against internal photoemission, the conduction edges of insulators other than silica lay 0.5 eV too low on silicon, on average, and 0.5 eV too high on germanium. Barriers for holes were 0.7 eV too high on average, and Al₂O₃'s and HfO₂'s on silicon 0.9 to 2.3 eV too high. Nine of the alloy channels weren't compared, SiGe among them. The channel's gap, which the barrier for electrons subtracts, is unchecked, as are the density, the permittivity and the bonds.", "properties": {}}, "caveats": ["By our own rule, a cell is partly crystallised if its cations' strongest Bragg peak is over half a perfect crystal's. Glassy ones have 0.15 to 0.4 of it, and some lie between.", "The hybrid's gaps of these glasses can miss those of real films by about 2 eV either way. Silica's is 9.9 eV against a measured 8.9 (Afanas'ev and Stesmans, 2000)."], "quench_ps": 14.1, "partly_crystallised": false, "density_g_cm3": 4.31, "optical_permittivity_zz": 2.585, "gap_ev": {"r2scan": 5.1, "hse06": 6.223, "dielectric_dependent_pbe0": 8.322, "dielectric_dependent_pbe0_with_vibrations": 7.976}, "cations": {"Hf": {"anions_around": 5.357, "median_bond_angstrom": 2.029}, "Si": {"anions_around": 4.0, "median_bond_angstrom": 1.621}}, "largest_force_left_ev_angstrom": 0.025, "structure_from_learned_potential": {"lattice_angstrom": [[11.705, 0.0, 0.0], [0.0, 11.705, 0.0], [0.0, 0.0, 11.705]], "sites_fractional": [["O", 0.1588, 0.5302, 0.2103], ["O", 0.3027, 0.3182, 0.793], ["O", 0.3122, 0.3478, 0.2433], ["O", 0.1838, 0.3515, 0.5959], ["O", 0.6471, 0.2516, 0.8499], ["O", 0.9095, 0.5916, 0.813], ["Hf", 0.2346, 0.2702, 0.4234], ["Si", 0.5199, 0.3391, 0.5017], ["Si", 0.8573, 0.5253, 0.3122], ["Hf", 0.3377, 0.7279, 0.7417], ["Hf", 0.0374, 0.6279, 0.7054], ["Hf", 0.3872, 0.5645, 0.5201], ["Si", 0.9692, 0.9406, 0.1742], ["O", 0.1736, 0.17, 0.3035], ["O", 0.4224, 0.2372, 0.9647], ["O", 0.7412, 0.4068, 0.9845], ["Si", 0.1918, 0.0732, 0.21], ["O", 0.3657, 0.1607, 0.4337], ["O", 0.52, 0.8942, 0.5968], ["Si", 0.5606, 0.9887, 0.6851], ["O", 0.2505, 0.9606, 0.2661], ["O", 0.325, 0.5135, 0.6751], ["Si", 0.9222, 0.8968, 0.6336], ["Hf", 0.4218, 0.2529, 0.1408], ["O", 0.3719, 0.5411, 0.1423], ["O", 0.6542, 0.0816, 0.6424], ["O", 0.6796, 0.5974, 0.8385], ["O", 0.6564, 0.8217, 0.3628], ["O", 0.9007, 0.4261, 0.3972], ["O", 0.9637, 0.6113, 0.2823], ["Si", 0.7569, 0.284, 0.9245], ["Si", 0.836, 0.0702, 0.0072], ["O", 0.933, 0.9097, 0.3029], ["Si", 0.7531, 0.9068, 0.8299], ["O", 0.4953, 0.1499, 0.2432], ["O", 0.9945, 0.8245, 0.1055], ["O", 0.0359, 0.1668, 0.7289], ["O", 0.573, 0.221, 0.4416], ["Hf", 0.7274, 0.1853, 0.5366], ["O", 0.7746, 0.0873, 0.4173], ["O", 0.2251, 0.0714, 0.6377], ["O", 0.7766, 0.193, 0.0273], ["O", 0.2437, 0.7764, 0.1372], ["Si", 0.5091, 0.5177, 0.1376], ["O", 0.7535, 0.5912, 0.3782], ["O", 0.3177, 0.8915, 0.7526], ["O", 0.8496, 0.9494, 0.7398], ["Hf", 0.092, 0.4572, 0.9534], ["O", 0.8009, 0.4739, 0.1962], ["O", 0.9832, 0.7777, 0.6615], ["Hf", 0.4936, 0.2996, 0.8049], ["O", 0.1235, 0.4635, 0.7788], ["O", 0.7497, 0.9924, 0.9363], ["Si", 0.5518, 0.5799, 0.8903], ["O", 0.3923, 0.382, 0.4747], ["O", 0.8598, 0.2797, 0.5761], ["O", 0.4473, 0.0703, 0.7259], ["O", 0.6228, 0.9135, 0.7844], ["O", 0.9526, 0.0898, 0.9317], ["O", 0.5671, 0.5593, 0.2553], ["Hf", 0.1082, 0.5715, 0.3825], ["O", 0.0156, 0.9916, 0.5937], ["O", 0.8577, 0.009, 0.1269], ["O", 0.3742, 0.7218, 0.5788], ["O", 0.5267, 0.381, 0.1287], ["O", 0.8213, 0.6115, 0.0165], ["Si", 0.2659, 0.4563, 0.1664], ["Si", 0.2598, 0.8197, 0.269], ["Si", 0.8017, 0.6459, 0.8828], ["Si", 0.8291, 0.4807, 0.062], ["O", 0.1479, 0.7437, 0.3201], ["O", 0.0872, 0.2686, 0.9167], ["Hf", 0.0959, 0.6962, 0.141], ["Si", 0.4834, 0.1209, 0.3779], ["O", 0.5084, 0.4533, 0.8529], ["Hf", 0.2513, 0.2136, 0.943], ["O", 0.1799, 0.6859, 0.7622], ["Hf", 0.5067, 0.8279, 0.4406], ["O", 0.8314, 0.8721, 0.5342], ["O", 0.4627, 0.6714, 0.8406], ["O", 0.258, 0.0784, 0.8539], ["Hf", 0.7877, 0.9222, 0.3853], ["O", 0.1094, 0.6144, 0.9943], ["O", 0.5391, 0.6396, 0.4593], ["Si", 0.9843, 0.1984, 0.852], ["O", 0.6065, 0.4352, 0.4493], ["O", 0.083, 0.194, 0.5091], ["O", 0.5421, 0.3177, 0.6358], ["O", 0.2675, 0.1411, 0.1057], ["O", 0.2715, 0.5745, 0.4122], ["O", 0.1178, 0.3958, 0.3901], ["Si", 0.2356, 0.4105, 0.7085], ["O", 0.9546, 0.4289, 0.04], ["O", 0.3763, 0.7956, 0.3366], ["O", 0.0732, 0.0309, 0.1545], ["Si", 0.6206, 0.5583, 0.3814], ["Si", 0.3117, 0.0258, 0.7382], ["Hf", 0.0001, 0.361, 0.5198], ["O", 0.0389, 0.5416, 0.5512], ["O", 0.5597, 0.586, 0.0294], ["O", 0.7936, 0.7823, 0.8714], ["O", 0.2297, 0.3923, 0.0426], ["O", 0.8723, 0.2799, 0.8436], ["O", 0.5227, 0.9957, 0.4], ["Si", 0.0905, 0.1045, 0.6166]]}, "structure_after_r2scan": {"lattice_angstrom": [[11.491, -0.249, 0.308], [-0.249, 11.854, 0.513], [0.308, 0.513, 11.941]], "sites_fractional": [["O", 0.1576, 0.5269, 0.2148], ["O", 0.2969, 0.3144, 0.8002], ["O", 0.3057, 0.3427, 0.2409], ["O", 0.1236, 0.3597, 0.657], ["O", 0.6442, 0.2689, 0.8458], ["O", 0.9273, 0.5893, 0.8206], ["Hf", 0.2274, 0.2593, 0.4008], ["Si", 0.515, 0.3393, 0.4934], ["Si", 0.863, 0.5345, 0.2998], ["Hf", 0.3674, 0.7574, 0.7155], ["Hf", 0.0535, 0.6327, 0.6968], ["Hf", 0.3794, 0.5573, 0.5057], ["Si", 0.9639, 0.9369, 0.1699], ["O", 0.146, 0.1613, 0.305], ["O", 0.4211, 0.2459, 0.9661], ["O", 0.739, 0.3784, 0.0073], ["Si", 0.1765, 0.0741, 0.214], ["O", 0.352, 0.1524, 0.4255], ["O", 0.4948, 0.8862, 0.62], ["Si", 0.5587, 0.9808, 0.6907], ["O", 0.2343, 0.9623, 0.2683], ["O", 0.3251, 0.489, 0.657], ["Si", 0.9342, 0.9006, 0.6418], ["Hf", 0.4216, 0.2548, 0.1373], ["O", 0.3738, 0.5476, 0.1466], ["O", 0.6549, 0.0684, 0.6241], ["O", 0.6919, 0.5804, 0.8263], ["O", 0.6604, 0.831, 0.3895], ["O", 0.9294, 0.4637, 0.3973], ["O", 0.9676, 0.6257, 0.2524], ["Si", 0.7485, 0.2739, 0.9294], ["Si", 0.8173, 0.0493, 0.0106], ["O", 0.9377, 0.8985, 0.3012], ["Si", 0.7548, 0.8915, 0.8352], ["O", 0.4977, 0.1566, 0.2451], ["O", 0.0015, 0.834, 0.0994], ["O", 0.0314, 0.1568, 0.7449], ["O", 0.5635, 0.2203, 0.4422], ["Hf", 0.7271, 0.1805, 0.513], ["O", 0.7788, 0.0942, 0.396], ["O", 0.2384, 0.0863, 0.6673], ["O", 0.7425, 0.1609, 0.0173], ["O", 0.2549, 0.7918, 0.1383], ["Si", 0.5111, 0.5257, 0.1234], ["O", 0.7553, 0.5988, 0.3551], ["O", 0.3063, 0.8925, 0.7776], ["O", 0.8591, 0.9438, 0.7478], ["Hf", 0.0983, 0.4707, 0.9673], ["O", 0.8078, 0.4593, 0.2057], ["O", 0.9833, 0.7769, 0.663], ["Hf", 0.491, 0.311, 0.7991], ["O", 0.1465, 0.4909, 0.8046], ["O", 0.747, 0.9591, 0.9455], ["Si", 0.5552, 0.5811, 0.8697], ["O", 0.387, 0.378, 0.4626], ["O", 0.8579, 0.2729, 0.5563], ["O", 0.4564, 0.0632, 0.7408], ["O", 0.6272, 0.9059, 0.7845], ["O", 0.9417, 0.0861, 0.944], ["O", 0.5831, 0.5643, 0.2265], ["Hf", 0.0963, 0.5728, 0.3766], ["O", 0.0406, 0.9935, 0.61], ["O", 0.8415, 0.992, 0.1337], ["O", 0.3942, 0.7153, 0.5581], ["O", 0.5204, 0.3905, 0.1209], ["O", 0.8127, 0.5873, 0.0138], ["Si", 0.2643, 0.458, 0.1675], ["Si", 0.2598, 0.8265, 0.267], ["Si", 0.8085, 0.6307, 0.8806], ["Si", 0.8269, 0.4596, 0.07], ["O", 0.1439, 0.7429, 0.316], ["O", 0.0869, 0.2679, 0.9206], ["Hf", 0.1013, 0.7075, 0.1367], ["Si", 0.4784, 0.1226, 0.3792], ["O", 0.4988, 0.4605, 0.8403], ["Hf", 0.2471, 0.2103, 0.9502], ["O", 0.2082, 0.6947, 0.7126], ["Hf", 0.4971, 0.8293, 0.4452], ["O", 0.8473, 0.8975, 0.5409], ["O", 0.4787, 0.6767, 0.8095], ["O", 0.2661, 0.0746, 0.88], ["Hf", 0.7984, 0.9293, 0.392], ["O", 0.1123, 0.6249, 0.0009], ["O", 0.5314, 0.6312, 0.4252], ["Si", 0.9832, 0.1981, 0.8627], ["O", 0.609, 0.4313, 0.4255], ["O", 0.1039, 0.202, 0.53], ["O", 0.5324, 0.3214, 0.6268], ["O", 0.2653, 0.1495, 0.1173], ["O", 0.2606, 0.5839, 0.4113], ["O", 0.1312, 0.3965, 0.413], ["Si", 0.2245, 0.4111, 0.7267], ["O", 0.9548, 0.4154, 0.0471], ["O", 0.3782, 0.8126, 0.3322], ["O", 0.0636, 0.0395, 0.1483], ["Si", 0.62, 0.5584, 0.3553], ["Si", 0.3154, 0.0263, 0.7649], ["Hf", 0.0082, 0.3669, 0.5375], ["O", 0.0408, 0.5507, 0.5545], ["O", 0.5533, 0.5922, 0.0046], ["O", 0.7895, 0.7647, 0.8722], ["O", 0.2321, 0.4021, 0.0489], ["O", 0.872, 0.2781, 0.8528], ["O", 0.5146, 0.9996, 0.4161], ["Si", 0.1038, 0.1096, 0.6397]]}, "run_times": ["r²SCAN and HSE06 on the channel's crystal in our DFT code (8 atoms): 49 s on 16 vCPUs (AMD EPYC).", "melt, quench and vibrations of the glass with PET-MAD, 6 runs (105 atoms): 2,410 to 2,754 s each on 4 vCPUs (AMD EPYC).", "r²SCAN relaxation of the glass in our DFT code, 6 runs (105 atoms): 123 to 707 s each on 16 vCPUs (AMD EPYC, Intel Xeon).", "levels of the glass in our DFT code, once with HSE06 and twice with dielectric-dependent PBE0, 6 runs (105 atoms): 325 to 522 s each on 16 vCPUs (AMD EPYC).", "melt and quench of the insulator on the channel with PET-MAD, 10 runs (235 atoms): 543 to 1,776 s each on 16 vCPUs (AMD EPYC, Intel Xeon).", "r²SCAN relaxation of the stack in our DFT code, 10 runs (235 atoms): 222 to 761 s each on 16 vCPUs (AMD EPYC, Intel Xeon)."]}